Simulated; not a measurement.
{"series": "A free film of Hf0.5Zr0.5O2 with faces that come from the fluorite cube's {111}, 8 layers of cations thick, with its lattice free, bare", "what_changes": "the phase and its face", "about": "These values are gathered from the members' own records, and the series may have further members that aren't given here. A pair of members is compared in the methods that have both. The methods disagree on it if two put it in opposite orders, each by more than any stated margin, and it's otherwise too close to tell if one is within that margin. Signs are counted likewise. A percentage is null where the mean size is within the margin. Agreement between methods doesn't show that they're right.", "quantities": [{"quantity": "the mean surface energy of its two faces, in J/m²", "methods_and_checks": ["Single points, in VASP unless another code is named, on r²SCAN+rVV10 structures that the learned potential PET-MAD searched, at 0 K with static nuclei. One-shot HSE06 is HSE06's energy and levels on r²SCAN+rVV10's orbitals, without self-consistency. r²SCAN+rVV10's bare surface energies, as means over Wulff shapes, against 17 measured on oxides, nearly all by calorimetry on powders: 28% off on average (our mark is 25%), and 7 are too large in size; the changes between them are 79% off (mark 50%), and 37 of 49 go the right way. This missed our marks. The measurements disagree too: monoclinic ZrO2 has 3.45 J/m² by its heat of solution (Radha et al., 2009), and 1.93 by that of adsorbing water (Drazin and Castro, 2015). r²SCAN+rVV10's shifts of the outer atoms, against 18 from diffraction on TiO2, Al2O3, MgO and ZnO: 64% off on average (our mark is 40%), and 12 are too large in size; 16 of 18 have the right sign. This missed our marks. A search with twice the effort, from another seed, found a lower form, by over 0.02 J/m², in 0 of 40 bare films that keep their phase. The largest gain was 0.00 J/m², or 0% of their mean surface energy. The records give the forms so found, but a film with no such start may have missed as much."], "members": [{"member": "monoclinic (P2₁/c), (-111)", "r²SCAN+rVV10": 1.409, "r²SCAN": 1.19, "PBEsol": 1.096, "LDA": 1.267, "one-shot HSE06": 1.067}, {"member": "monoclinic (P2₁/c), (111)", "r²SCAN+rVV10": 1.608, "r²SCAN": 1.384, "PBEsol": 1.299, "LDA": 1.497, "one-shot HSE06": 1.251}, {"member": "polar orthorhombic (Pca2₁), (111)", "note": "Its faces have over 11 μC/cm² of uncancelled charge."}, {"member": "tetragonal (P4₂/nmc), (101)", "r²SCAN+rVV10": 1.4, "r²SCAN": 1.193, "PBEsol": 1.098, "LDA": 1.244, "one-shot HSE06": 1.064}], "agreement": {"margin": 0.02, "all methods": {"on_each_member's_sign": {"agree": 3, "disagree": 0}, "on_each_pair's_order": {"agree": 2, "disagree": 0, "too_close_to_tell": 1}}, "r²SCAN against r²SCAN+rVV10": {"on_each_member's_sign": {"agree": 3, "disagree": 0}, "on_each_pair's_order": {"agree": 2, "disagree": 0, "too_close_to_tell": 1}, "mean_difference": -0.217, "mean_absolute_difference_as_percent_of_the_mean_size": 14.7, "mean_absolute_difference_in_changes_between_members_as_percent_of_their_mean_size": 8.2}, "PBEsol against r²SCAN+rVV10": {"on_each_member's_sign": {"agree": 3, "disagree": 0}, "on_each_pair's_order": {"agree": 2, "disagree": 0, "too_close_to_tell": 1}, "mean_difference": -0.308, "mean_absolute_difference_as_percent_of_the_mean_size": 20.9, "mean_absolute_difference_in_changes_between_members_as_percent_of_their_mean_size": 5.3}, "LDA against r²SCAN+rVV10": {"on_each_member's_sign": {"agree": 3, "disagree": 0}, "on_each_pair's_order": {"agree": 2, "disagree": 0, "too_close_to_tell": 1}, "mean_difference": -0.136, "mean_absolute_difference_as_percent_of_the_mean_size": 9.3, "mean_absolute_difference_in_changes_between_members_as_percent_of_their_mean_size": 21.6}, "one-shot HSE06 against r²SCAN+rVV10": {"on_each_member's_sign": {"agree": 3, "disagree": 0}, "on_each_pair's_order": {"agree": 2, "disagree": 0, "too_close_to_tell": 1}, "mean_difference": -0.345, "mean_absolute_difference_as_percent_of_the_mean_size": 23.4, "mean_absolute_difference_in_changes_between_members_as_percent_of_their_mean_size": 10.1}}}, {"quantity": "the film's energy over the compound's usual crystal, in meV per cation", "methods_and_checks": ["Single points, in VASP unless another code is named, on r²SCAN+rVV10 structures that the learned potential PET-MAD searched, at 0 K with static nuclei. One-shot HSE06 is HSE06's energy and levels on r²SCAN+rVV10's orbitals, without self-consistency. r²SCAN+rVV10's bare surface energies, as means over Wulff shapes, against 17 measured on oxides, nearly all by calorimetry on powders: 28% off on average (our mark is 25%), and 7 are too large in size; the changes between them are 79% off (mark 50%), and 37 of 49 go the right way. This missed our marks. The measurements disagree too: monoclinic ZrO2 has 3.45 J/m² by its heat of solution (Radha et al., 2009), and 1.93 by that of adsorbing water (Drazin and Castro, 2015). r²SCAN+rVV10's shifts of the outer atoms, against 18 from diffraction on TiO2, Al2O3, MgO and ZnO: 64% off on average (our mark is 40%), and 12 are too large in size; 16 of 18 have the right sign. This missed our marks. A search with twice the effort, from another seed, found a lower form, by over 0.02 J/m², in 0 of 40 bare films that keep their phase. The largest gain was 0.00 J/m², or 0% of their mean surface energy. The records give the forms so found, but a film with no such start may have missed as much."], "members": [{"member": "monoclinic (P2₁/c), (-111)", "r²SCAN+rVV10": 241.7, "r²SCAN": 204.2, "PBEsol": 188.0, "LDA": 217.3, "one-shot HSE06": 183.0}, {"member": "monoclinic (P2₁/c), (111)", "r²SCAN+rVV10": 307.3, "r²SCAN": 264.4, "PBEsol": 248.1, "LDA": 286.0, "one-shot HSE06": 239.0}, {"member": "polar orthorhombic (Pca2₁), (111)", "note": "Its faces have over 11 μC/cm² of uncancelled charge.", "r²SCAN+rVV10": 347.3, "r²SCAN": 319.7, "PBEsol": 306.9, "LDA": 332.5, "one-shot HSE06": 306.0}, {"member": "tetragonal (P4₂/nmc), (101)", "r²SCAN+rVV10": 341.0, "r²SCAN": 324.0, "PBEsol": 299.7, "LDA": 303.4, "one-shot HSE06": 313.0}], "agreement": {"margin": 3.0, "all methods": {"on_each_member's_sign": {"agree": 4, "disagree": 0}, "on_each_pair's_order": {"agree": 5, "disagree": 1}}, "r²SCAN against r²SCAN+rVV10": {"on_each_member's_sign": {"agree": 4, "disagree": 0}, "on_each_pair's_order": {"agree": 5, "disagree": 1}, "mean_difference": -31.3, "mean_absolute_difference_as_percent_of_the_mean_size": 10.1, "mean_absolute_difference_in_changes_between_members_as_percent_of_their_mean_size": 25.0}, "PBEsol against r²SCAN+rVV10": {"on_each_member's_sign": {"agree": 4, "disagree": 0}, "on_each_pair's_order": {"agree": 6, "disagree": 0}, "mean_difference": -48.7, "mean_absolute_difference_as_percent_of_the_mean_size": 15.7, "mean_absolute_difference_in_changes_between_members_as_percent_of_their_mean_size": 19.6}, "LDA against r²SCAN+rVV10": {"on_each_member's_sign": {"agree": 4, "disagree": 0}, "on_each_pair's_order": {"agree": 6, "disagree": 0}, "mean_difference": -24.5, "mean_absolute_difference_as_percent_of_the_mean_size": 7.9, "mean_absolute_difference_in_changes_between_members_as_percent_of_their_mean_size": 20.4}, "one-shot HSE06 against r²SCAN+rVV10": {"on_each_member's_sign": {"agree": 4, "disagree": 0}, "on_each_pair's_order": {"agree": 5, "disagree": 1}, "mean_difference": -49.1, "mean_absolute_difference_as_percent_of_the_mean_size": 15.9, "mean_absolute_difference_in_changes_between_members_as_percent_of_their_mean_size": 39.5}}}, {"quantity": "the film's gap, in eV", "methods_and_checks": ["Single points, in VASP unless another code is named, on r²SCAN+rVV10 structures that the learned potential PET-MAD searched, at 0 K with static nuclei. One-shot HSE06 is HSE06's energy and levels on r²SCAN+rVV10's orbitals, without self-consistency. The crystals' ionisation energies in HSE06, one-shot or self-consistent, against 9 from photoemission on oxides and GaN: 7% off on average (our mark is 10%), and 3 are too large in size; the changes between them are 71% off (mark 50%), and 24 of 27 go the right way. This missed our marks. A search with twice the effort, from another seed, found a lower form, by over 0.02 J/m², in 0 of 40 bare films that keep their phase. The largest gain was 0.00 J/m², or 0% of their mean surface energy. The records give the forms so found, but a film with no such start may have missed as much. One-shot gaps are wider than self-consistent ones by 10% in TiO2, 32% in CeO2, and within 5% of them in our other compounds that had both."], "members": [{"member": "monoclinic (P2₁/c), (-111)", "r²SCAN+rVV10": 3.89, "one-shot HSE06": 5.09}, {"member": "monoclinic (P2₁/c), (111)", "r²SCAN+rVV10": 4.18, "one-shot HSE06": 5.37}, {"member": "polar orthorhombic (Pca2₁), (111)", "note": "Its faces have over 11 μC/cm² of uncancelled charge.", "r²SCAN+rVV10": 1.5, "one-shot HSE06": 2.71}, {"member": "tetragonal (P4₂/nmc), (101)", "r²SCAN+rVV10": 4.31, "one-shot HSE06": 5.56}], "agreement": {"margin": 0.05, "one-shot HSE06 against r²SCAN+rVV10": {"on_each_member's_sign": {"agree": 4, "disagree": 0}, "on_each_pair's_order": {"agree": 6, "disagree": 0}, "mean_difference": 1.21, "mean_absolute_difference_as_percent_of_the_mean_size": 34.9, "mean_absolute_difference_in_changes_between_members_as_percent_of_their_mean_size": 2.2}}}, {"quantity": "the crystal's ionisation energy through the film's faces, as their mean, in eV", "methods_and_checks": ["Single points, in VASP unless another code is named, on r²SCAN+rVV10 structures that the learned potential PET-MAD searched, at 0 K with static nuclei. One-shot HSE06 is HSE06's energy and levels on r²SCAN+rVV10's orbitals, without self-consistency. The crystals' ionisation energies in HSE06, one-shot or self-consistent, against 9 from photoemission on oxides and GaN: 7% off on average (our mark is 10%), and 3 are too large in size; the changes between them are 71% off (mark 50%), and 24 of 27 go the right way. This missed our marks. A search with twice the effort, from another seed, found a lower form, by over 0.02 J/m², in 0 of 40 bare films that keep their phase. The largest gain was 0.00 J/m², or 0% of their mean surface energy. The records give the forms so found, but a film with no such start may have missed as much. One-shot gaps are wider than self-consistent ones by 10% in TiO2, 32% in CeO2, and within 5% of them in our other compounds that had both."], "members": [{"member": "monoclinic (P2₁/c), (-111)", "r²SCAN+rVV10": 7.22, "one-shot HSE06": 7.95}, {"member": "monoclinic (P2₁/c), (111)", "r²SCAN+rVV10": 7.3, "one-shot HSE06": 8.03}, {"member": "polar orthorhombic (Pca2₁), (111)", "note": "Its faces have over 11 μC/cm² of uncancelled charge."}, {"member": "tetragonal (P4₂/nmc), (101)", "r²SCAN+rVV10": 7.71, "one-shot HSE06": 8.41}], "agreement": {"margin": 0.05, "one-shot HSE06 against r²SCAN+rVV10": {"on_each_member's_sign": {"agree": 3, "disagree": 0}, "on_each_pair's_order": {"agree": 3, "disagree": 0}, "mean_difference": 0.72, "mean_absolute_difference_as_percent_of_the_mean_size": 9.7, "mean_absolute_difference_in_changes_between_members_as_percent_of_their_mean_size": 6.1}}}, {"quantity": "the mean strain of the free lattice, in per cent", "methods_and_checks": ["Single points, in VASP unless another code is named, on r²SCAN+rVV10 structures that the learned potential PET-MAD searched, at 0 K with static nuclei. One-shot HSE06 is HSE06's energy and levels on r²SCAN+rVV10's orbitals, without self-consistency. It hasn't been checked against measurements. A search with twice the effort, from another seed, found a lower form, by over 0.02 J/m², in 0 of 40 bare films that keep their phase. The largest gain was 0.00 J/m², or 0% of their mean surface energy. The records give the forms so found, but a film with no such start may have missed as much."], "members": [{"member": "monoclinic (P2₁/c), (-111)", "r²SCAN+rVV10": -0.58}, {"member": "monoclinic (P2₁/c), (111)", "r²SCAN+rVV10": -0.68}, {"member": "polar orthorhombic (Pca2₁), (111)", "note": "Its faces have over 11 μC/cm² of uncancelled charge.", "r²SCAN+rVV10": -0.58}, {"member": "tetragonal (P4₂/nmc), (101)", "r²SCAN+rVV10": -2.25}]}]}